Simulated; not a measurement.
{"formula": "Ca2MnS3", "space_group": "Pnma", "property": "orbital make-up of the electronic states", "method": {"name": "r²SCAN, with Löwdin's projections of the states", "program": "our DFT code", "known_error": "In our tests on 61 crystals, our DFT code and VASP agreed within 0.05 eV on a centre and 1 point on a share nine times in ten, but another choice of orbitals often changes a share by 10 to 60% of itself, and typically moves a centre by 0.1 eV, or by 0.3 for an early metal's d and 0.7 for a metal's p."}, "notes": ["Our DFT code projects the states on free atoms' orbitals, made orthogonal by Löwdin's method, and our own script averages over energy, so counts and shares are approximate.", "A shell's centre is the mean energy of the middle 80% of its filled states, over all its element's atoms, and its marks are the means around their 10% and 90% points. Its count includes its share of the bonds, so a formally empty shell has one too.", "Energies are from the valence-band top, and states are counted down to −12 eV, or −17 for S 3p. A shell may have gaps between its marks, so its centre is a mean and needn't be a level. Weight in a distant band can pull a mark far out, and the centre too.", "The shares of the highest filled and the lowest empty state are means over any states that are degenerate with them. Those within 0.3 eV can differ, since a flatter band nearby can outweigh that state.", "The rest of the states lies in shells that aren't named, such as most elements' outer s, or in no orbital, as between the atoms. Most metals' empty p shells aren't projected on, so their neighbours' counts and shares take in part of that weight.", "The empty d shell of Ca is projected on for the shares, and not for the counts.", "The d shell of Ca is wide enough to take in part of the neighbours' states, so its weight in the filled states can be too high.", "The remaining notes are on the crystal's structure and ground state.", "r²SCAN can choose the wrong magnetic order, or give one to a crystal that really has none."], "caution": "The crystal's structure or ground state is in some doubt; see the notes after the results.", "structure": {"cell": {"a": 8.354, "b": 3.895, "c": 15.954}, "sites": [["Ca", "4c", 0.1035, 0.25, 0.2201], ["Ca", "4c", 0.2041, 0.25, 0.9493], ["Mn", "4c", 0.0978, 0.25, 0.6215], ["S", "4c", 0.0579, 0.25, 0.4018], ["S", "4c", 0.1545, 0.25, 0.7693], ["S", "4c", 0.3652, 0.25, 0.5716]], "relaxed_in": "r²SCAN", "starting_structure": "a calculated one from the Alexandria database"}, "values": {"filled_shells": {"Mn 3d": {"electrons_per_atom": 5.4, "centre_eV": -2.36, "lower_mark_eV": -3.9, "upper_mark_eV": -0.5}, "S 3p": {"electrons_per_atom": 5.3, "centre_eV": -2.42, "lower_mark_eV": -4.0, "upper_mark_eV": -0.8}}, "shares_within_0.3_eV_of_the_valence_band_top_percent": {"S 3p": 59, "Mn 3d": 32, "Ca 3d": 5, "the rest": 4}, "shares_within_0.3_eV_of_the_conduction_band_bottom_percent": {"Mn 3d": 42, "Ca 3d": 40, "S 3p": 4, "the rest": 15}, "shares_of_the_highest_filled_state_percent": {"S 3p": 59, "Mn 3d": 33, "Ca 3d": 5, "the rest": 3}, "shares_of_the_lowest_empty_state_percent": {"Ca 3d": 60, "Mn 3d": 25, "S 3p": 2, "the rest": 14}}, "ground_state": {"method": "r²SCAN", "program": "our DFT code", "energy_above_hull_meV_per_atom": 90, "magnetic_order": "antiferromagnetic"}, "notes_on_the_results": {"notes": ["The remaining notes are on the crystal's structure and ground state.", "Without a U, the gap in r²SCAN of a compound with moments on an open d shell can be several times too narrow."]}, "run_times": {"this_property": ["Our DFT code, r²SCAN single point with density of states, 2 runs (48 atoms, 36 k-points, 196-point k-mesh for the density of states, spin-polarised): 7.5 to 7.8 min each on 16 vCPUs (AMD EPYC).", "Of these, the runs added for the analysis of the shells (methods run: r²SCAN) used 2.1 vCPU-hours.", "Of these, the runs added for the analysis of the band edges (methods run: r²SCAN) used 2.0 vCPU-hours.", "A calculation may also rest on runs that weren't added for it."]}}